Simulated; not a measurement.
{"formula": "V(SO4)2", "space_group": "C2/m", "property": "a calculation that gave no result", "of": {"calculation": "magnetocrystalline anisotropy", "settings": {"functional": "r2SCAN", "self-consistent": false}}, "method": {"name": "magnetocrystalline anisotropy, for the crystal as relaxed in r²SCAN+U+rVV10 (U = 1 eV on V)", "program": "dft"}, "notes": ["The remaining notes are on the crystal's structure and ground state.", "r²SCAN+U+rVV10 can choose the wrong magnetic order, or give one to a crystal that really has none.", "A U can give moments to a compound with one d electron that really has none, as it does the metal SrVO₃, and VO₂, whose ions really pair."], "caution": "The crystal's structure or ground state is in some doubt; see the notes after the results.", "structure": {"cell": {"a": 9.191, "b": 6.614, "c": 4.558, "beta": 99.3}, "sites": [["V", "2a", 0, 0, 0], ["S", "4i", 0.1989, 0, 0.6601], ["O", "4i", 0.1552, 0, 0.3265], ["O", "4i", 0.3542, 0, 0.7375], ["O", "8j", 0.1191, 0.1747, 0.7811]], "relaxed_in": "r²SCAN+U+rVV10 (U = 1 eV on V)", "starting_structure": "a calculated one from the Alexandria database"}, "ground_state": {"method": "r²SCAN+U+rVV10", "program": "dft", "energy_above_hull_meV_per_atom": 70, "magnetic_order": "ferromagnetic", "kind_of_order_is_decided_in_this_method": false}, "notes_on_the_results": {"notes": ["The anisotropy is not settled, since second variation couldn't be solved, and self-consistent runs alone aren't made for an order of so low a symmetry. The finest k-mesh has 64 points, with a smearing of 0.05 eV.", "The remaining notes are on the crystal's structure and ground state.", "The crystal lies 70 meV per atom above another structure of this formula, one from the Materials Project in space group Pbca.", "The magnetic order is undecided, since the lowest states are too close to rank with confidence.", "The gap depends on the order: in r²SCAN+U+rVV10 and on the same k-points, another state, with opposed spins and no net moment, has a gap that is 0.22 eV wider."]}, "run_times": {"this_calculation": ["r²SCAN single point with force-theorem magnetic anisotropy, stopped by an error (11 atoms, 64 k-points, spin-polarised): 6 s on 16 vCPUs (AMD EPYC).", "r²SCAN single point (11 atoms, 64 k-points, spin-polarised): 16 s on 4 vCPUs (Intel Xeon).", "pymatgen, Ewald sums of magnetic dipoles: 1 s on 4 vCPUs (AMD EPYC).", "Together these used 2.7 vCPU-minutes."]}}